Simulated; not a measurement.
{"formula": "Sc8Rh", "space_group": "I4/mmm", "property": "a calculation that gave no result", "of": {"calculation": "magnetocrystalline anisotropy", "settings": {"functional": "r2SCAN", "self-consistent": false}}, "method": {"name": "magnetocrystalline anisotropy, for the crystal as relaxed in r²SCAN", "program": "dft"}, "caution": "The crystal's structure or ground state is in some doubt; see the notes after the results.", "structure": {"cell": {"a": 10.81, "c": 3.534}, "sites": [["Sc", "8h", 0.3544, 0.3544, 0], ["Sc", "8i", 0.3369, 0, 0], ["Rh", "2a", 0, 0, 0]], "relaxed_in": "r²SCAN", "starting_structure": "a calculated one from the Alexandria database"}, "ground_state": {"method": "r²SCAN", "program": "dft", "energy_above_hull_meV_per_atom": 120, "magnetic_order": "ferrimagnetic", "kind_of_order_is_decided_in_this_method": false}, "notes_on_the_results": {"notes": ["The anisotropy is not settled, since the spins' response to spin–orbit coupling could not be solved.", "The remaining notes are on the crystal's structure and ground state.", "The magnetic order is undecided, since the lowest states are too close to rank with confidence. DFT often gives a metal weak moments that the real one lacks, so this one's may not be real."]}, "run_times": {"this_calculation": ["r²SCAN single point with force-theorem magnetic anisotropy, stopped by an error (9 atoms, 192 k-points, spin-polarised): 34 s on 16 vCPUs (Intel Xeon)."]}}